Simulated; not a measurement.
{"formula": "Sr2CaF6", "space_group": "Immm", "property": "band gap under pressure", "method": {"name": "r²SCAN, from cells of slightly less and more volume with the shape and atoms relaxed, at 0 K", "program": "dft", "known_error": "In our tests of r²SCAN on nine mostly stiff crystals without moments, the gap's dE/d ln V was on average 1.0 eV from the measured one and its dE/dP 7 meV per GPa, though a soft crystal's error per GPa can be many times that."}, "notes": ["The remaining notes are on the crystal's structure and ground state.", "The gap of a halide in r²SCAN is typically 25 to 35% too narrow, by our tests."], "values": {"gap_slope_with_pressure_meV_per_GPa": 68.4, "gap_slope_with_log_volume_eV": -5.38, "least_direct_gap_slope_with_log_volume_eV": -5.53, "hydrostatic_bulk_modulus_GPa": 78.7}, "structure": {"cell": {"a": 4.017, "b": 5.687, "c": 12.008}, "sites": [["Sr", "4i", 0, 0, 0.335], ["Ca", "2a", 0, 0, 0], ["F", "4h", 0, 0.2637, 0.5], ["F", "8l", 0, 0.243, 0.161]], "relaxed_in": "r²SCAN", "starting_structure": "a calculated one, made by putting other elements into a structure from the Materials Project or the Crystallography Open Database and relaxing it with the learned potential PET-OMat"}, "ground_state": {"method": "r²SCAN", "program": "dft", "energy_above_hull_meV_per_atom": 12, "band_gap_eV": 7.65, "magnetic_order": "none"}, "notes_on_the_results": {"notes": ["With 2% less and more volume (steps of 0.02 in ln V), and the shape and atoms relaxed, the pressure changes by +1.65 and −1.50 GPa, which is a bulk modulus of 78.7 GPa. Each 1% of volume changes a by 0.34%, b by 0.32% and c by 0.33%.", "The r²SCAN gap changes by +108 meV when squeezed and by −107 meV when stretched, so dE/d ln V is −5.38 eV and dE/dP is 68.4 meV per GPa.", "The least direct gap changes by +111 meV when squeezed and by −110 meV when stretched, so its dE/d ln V is −5.53 eV and its dE/dP is 70.3 meV per GPa."]}, "run_times": {"this_property": ["r²SCAN relaxation in a fixed cell, 6 runs (9 atoms, 243 k-points): from 5 s (1 step) to 11 s (4 steps) on 16 vCPUs (AMD EPYC), summing to 46 s.", "r²SCAN single point with band energies, 3 runs (9 atoms, 64 k-points): from 9 s (bands at 31 k-points) to 12 s (bands at 59 k-points) on 4 vCPUs (AMD EPYC), summing to 31 s.", "Together these used 14 vCPU-minutes."]}}